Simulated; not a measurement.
{"formula": "Ca2Zn5Si3", "space_group": "P-4m2", "property": "electric field gradients and quadrupole couplings", "method": {"name": "r²SCAN", "program": "dft", "known_error": "In our tests on 74 crystals, 83 quadrupole couplings of various elements lay typically 10% from the measured ones, and within 25% four times in five, though small ones can be far off."}, "notes": ["The gradients are for atoms at rest. Vzz is the tensor's principal value of largest size. A coupling is the size of eQVzz/h, for the isotope's tabulated quadrupole moment Q (Stone, IAEA, INDC(NDS)-0833, 2021). A site's number counts its element's sites in the structure's order."], "caution": "Some of these results are doubtful; see the notes after them.", "structure": {"cell": {"a": 4.162, "c": 10.487}, "sites": [["Ca", "2g", 0, 0.5, 0.252], ["Zn", "1a", 0, 0, 0], ["Zn", "1b", 0.5, 0.5, 0], ["Zn", "1c", 0.5, 0.5, 0.5], ["Zn", "2g", 0, 0.5, 0.8609], ["Si", "1d", 0, 0, 0.5], ["Si", "2g", 0, 0.5, 0.6293]], "relaxed_in": "r²SCAN", "starting_structure": "a calculated one from the Alexandria database"}, "values": {"sites": {"Ca": {"Vzz_1e21_V_per_m2": 0.82, "asymmetry": 0.02, "isotope": "43Ca", "quadrupole_coupling_size_MHz": 0.811, "highest_NQR_line_MHz": 0.174}, "Zn1": {"Vzz_1e21_V_per_m2": -3.03, "asymmetry": 0.0, "Vzz_axis": "along c", "isotope": "67Zn", "quadrupole_coupling_size_MHz": 8.92, "highest_NQR_line_MHz": 2.68}, "Zn2": {"Vzz_1e21_V_per_m2": -3.63, "asymmetry": 0.0, "Vzz_axis": "along c", "isotope": "67Zn", "quadrupole_coupling_size_MHz": 10.7, "highest_NQR_line_MHz": 3.22}, "Zn3": {"Vzz_1e21_V_per_m2": -2.14, "asymmetry": 0.0, "Vzz_axis": "along c", "isotope": "67Zn", "quadrupole_coupling_size_MHz": 6.32, "highest_NQR_line_MHz": 1.9}, "Zn4": {"Vzz_1e21_V_per_m2": -1.38, "asymmetry": 0.09, "Vzz_axis": "along c (towards a neighbouring Si)", "isotope": "67Zn", "quadrupole_coupling_size_MHz": 4.07, "highest_NQR_line_MHz": 1.22}, "Si1": {"Vzz_1e21_V_per_m2": -3.02, "asymmetry": 0.0}, "Si2": {"Vzz_1e21_V_per_m2": 2.97, "asymmetry": 0.22}}}, "ground_state": {"method": "r²SCAN", "program": "dft", "energy_above_hull_meV_per_atom": 119, "magnetic_order": "none"}, "notes_on_the_results": {"notes": ["At Ca, Si1 and Si2, a coarser mesh of k-points may change the gradient by up to a quarter, or by 0.04 × 10²¹ V/m² where it is small.", "The remaining notes are on the crystal's structure and ground state.", "The crystal lies 119 meV per atom above another structure of this formula, one built by analogy with a form of Sr₂Zn₅Si₃, in space group P4mm."]}, "run_times": {"this_property": ["r²SCAN single point with electric field gradients (10 atoms, 2,250 k-points): 34 s on 16 vCPUs (Intel Xeon).", "r²SCAN single point with electric field gradients (10 atoms, 968 k-points): 45 s on 4 vCPUs (Intel Xeon).", "Together these used 12 vCPU-minutes."]}}